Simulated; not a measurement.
{"formula": "MnCo0.75Ni0.25Si", "space_group": "Pnma", "property": "random alloy", "of": {"alloy": "MnCo1-xNixSi", "x": 0.25}, "method": {"name": "r²SCAN on a special quasirandom cell of 60 atoms, at 0 K and without the entropy of mixing", "program": "The DFT code, and icet 4.0 for the arrangement", "known_error": "We have no test on such alloys, and in our tests on eight alloys of two metals, the mixing energy missed the measured or fitted one by 17 meV per atom on average, and by 48 in Cu–Au."}, "notes": ["The cell's spins were started in the ferromagnetic order that was found for MnCoSi, but any on Ni as they lie in MnNiSi. No other start was tried, so a lower state may exist, and a real alloy's spins may be disordered. The mixing energy is taken from each end member's own lowest state, which for MnNiSi is ferromagnetic.", "In our tests on metals, r²SCAN made strong magnets' moments 14% too large on average, and gave moments to many that have no magnetic order, which can also shift a mixing energy.", "The distances are means over each shared site's 4 nearest atoms.", "r²SCAN puts the magnetic metals Cr, Fe and Co too low in energy beside many of their compounds, so one that has been made can seem unstable, most of all where that element is among its competing phases. In our tests, the formation energies of CoSb, Co₂P, Zr₂Co, HfCo₂, FeGe, FeSi and Cr₃Si lay about 0.1 to 0.2 eV per atom above measured ones, but those of Pt's alloys with Cr or Fe (CrPt₃, FePt, FePt₃ and Fe₃Pt) lay about as far below."], "structure": {"cell": {"a": 5.794, "b": 3.656, "c": 6.782}, "sites": [["Mn", "4c", 0.022, 0.25, 0.182], [{"Co": 0.75, "Ni": 0.25}, "4c", 0.1563, 0.25, 0.5593], ["Si", "4c", 0.2719, 0.25, 0.8763]], "relaxed_in": "r²SCAN", "starting_structure": "one between the relaxed MnCoSi and MnNiSi, both begun in the structure of MnCoSi, which is a measured one from the Crystallography Open Database"}, "values": {"mixing_energy_meV_per_atom": 10.0, "interaction_parameter_eV_per_shared_site": 0.16, "formation_energy_eV_per_atom": -0.469, "net_spin_moment_μB_per_atom": 1.24, "mean_sizes_of_spin_moments_in_atomic_spheres_μB": {"Mn": 3.3, "Co": 0.8, "Ni": 0.2, "Si": 0.11}, "density_g_per_cm3": 6.56, "volume_Å3_per_atom": 11.97, "volume_above_vegards_law_percent": -0.2, "mean_nearest_neighbour_distances_Å": {"Co–Si": 2.25, "Ni–Si": 2.27}}, "ground_state": {"method": "r²SCAN", "program": "dft", "energy_above_hull_meV_per_atom": 10}, "notes_on_the_results": {"notes": ["The mixing energy takes the end members on the cell's own k-points, and would be 10.1 meV per atom with them on their usual meshes. In our tests on small cells of metals, the k-points left errors of up to 4 meV per atom in the mixing energy.", "The structure is the supercell's average, in MnCoSi's symmetry, and the atoms lie up to 0.05 Å from its sites. A learned potential took the relaxation's first steps, and DFT finished it.", "The formation energy is relative to antiferromagnetic δ-Mn (lower in r²SCAN than its usual form), ferromagnetic fcc Co (lower in r²SCAN than its usual form), ferromagnetic fcc Ni and diamond Si."]}, "run_times": {"this_property": ["r²SCAN single point, 13 runs (spin-polarised): from 12 s (12 atoms, 72 k-points) to 64 s (12 atoms, 600 k-points) on 4 vCPUs, summing to 7.6 min.", "r²SCAN single point, 2 runs (24 atoms, spin-polarised): 3 s (160 k-points, light settings) and 4 s (300 k-points) on one H100 GPU.", "r²SCAN relaxation (12 atoms, 280 k-points, spin-polarised, 6 steps): 15 s on 16 vCPUs (AMD EPYC).", "r²SCAN relaxation, 2 runs (12 atoms, spin-polarised): 46 s (600 k-points, 5 steps) and 84 s (280 k-points, 6 steps) on 4 vCPUs.", "r²SCAN relaxation (24 atoms, 175 k-points, spin-polarised, 6 steps): 5 s on one H100 GPU.", "r²SCAN single point, 4 runs (spin-polarised, light settings): from 2.2 min (12 atoms, 320 k-points) to 2.8 min (24 atoms, 160 k-points) on 4 vCPUs (Intel Xeon 6975P-C), summing to 10 min.", "r²SCAN single point with band energies (12 atoms, 600 k-points, bands at 256 k-points, spin-polarised): 4 s on one H100 GPU.", "r²SCAN single point with band energies (12 atoms, 600 k-points, bands at 8 k-points, spin-polarised): 47 s on 4 vCPUs (Intel Xeon 6975P-C).", "The learned potential PET-OMat, first guess at the structure, which DFT may not use (12 atoms): 11 s on 4 vCPUs (AMD EPYC).", "r²SCAN single point (12 atoms, 60 k-points, spin-polarised): 19 s on 4 vCPUs (Intel Xeon).", "r²SCAN single point, 22 runs (spin-polarised): from 6 s (12 atoms, 384 k-points, light settings) to 11 min (60 atoms, 140 k-points) on 16 vCPUs, summing to 21 min.", "r²SCAN relaxation, 4 runs (spin-polarised): from 19 s (12 atoms, 280 k-points, 6 steps) to 10 min (60 atoms, 60 k-points, 5 steps) on 16 vCPUs (Intel Xeon), summing to 12 min.", "r²SCAN single point with band energies (12 atoms, 600 k-points, bands at 270 k-points, spin-polarised): 39 s on 16 vCPUs (Intel Xeon).", "The learned potential PET-OMat, relaxations of the shaken end members, with the choice of their supercell (60 atoms): 28 s on 4 vCPUs (AMD EPYC).", "icet and the learned potential PET-OMat, search for a special quasirandom structure, and its relaxation to start DFT from (60 atoms): 26 s on 4 vCPUs (AMD EPYC).", "Together these used 11 vCPU-hours and 15 s of an H100.", "Its runs, timed or not, include those on its pure end members."]}}